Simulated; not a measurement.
{"formula": "AgIn5Se8", "space_group": "P-42m", "property": "piezoelectric response", "method": {"name": "r²SCAN+rVV10, from the Berry phases and stresses of strained cells, the Born charges and the vibrations at Γ, at 0 K, with the response to a field in r²SCAN", "program": "dft", "known_error": "In our tests of r²SCAN on three crystals like wurtzite, d₃₃ was 2 to 20% from the measured one, and a soft crystal's coefficients, or those whose electrons' and atoms' parts largely cancel, can be much further off."}, "notes": ["The coefficients are the independent ones of one domain, in Voigt's notation, with x along a and y in the plane of a and b. e is for a held strain, and d for a free crystal.", "The remaining notes are on the crystal's structure and ground state.", "A real form can lie above another if it is made at high pressure or temperature. DFT can also misrank two forms, as r²SCAN puts rutile above anatase, and hcp Co above bcc.", "r²SCAN+rVV10 puts Cu's and Ag's filled d levels too high, so such a compound's gap is typically 0.6 to 1.1 eV too narrow, and can close."], "structure": {"cell": {"a": 5.799, "c": 11.761}, "sites": [["Ag", "1a", 0, 0, 0], ["In", "1b", 0.5, 0.5, 0.5], ["In", "4m", 0, 0.5, 0.2453], ["Se", "4n", 0.225, 0.225, 0.3883], ["Se", "4n", 0.2754, 0.2754, 0.8836]], "relaxed_in": "r²SCAN+rVV10", "starting_structure": "a measured one from the Crystallography Open Database"}, "values": {"largest_longitudinal_e_C_per_m2": 0.3, "largest_longitudinal_d_pC_per_N": 6.8, "largest_shear_d_pC_per_N": 12.8, "size_of_hydrostatic_d_pC_per_N": 0.0, "largest_longitudinal_g_mV_m_per_N": 66.8, "largest_thickness_coupling_k2_percent": 1.4, "largest_shear_thickness_coupling_k2_percent": 2.9, "largest_clamped_film_e31f_C_per_m2": 0.29, "largest_harvesting_figure_GPa": 0.9, "e_C_per_m2": {"e14": -0.24, "e36": -0.29}, "d_pC_per_N": {"d14": -12.8, "d36": -9.8}, "elastic_constants_GPa": {"C11": 49.2, "C12": 34.6, "C13": 25.3, "C33": 41.2, "C44": 19.0, "C66": 29.2}}, "ground_state": {"method": "r²SCAN+rVV10", "program": "dft", "energy_above_hull_meV_per_atom": 6, "magnetic_order": "none"}, "notes_on_the_results": {"notes": ["The longitudinal e is largest in size along (x, y, z) = (0.58, 0.58, 0.58), at −0.30 C/m². Of that, +0.60 comes from the electrons with the atoms held, and −0.90 from the atoms' shifts.", "A plate's most nearly longitudinal thickness vibration has a coupling k² of up to 1.4%, with the plate's normal along (x, y, z) = (0.54, 0.54, 0.65). Along it, the static permittivity with the cell held is 11.1, and the stiffness against stretching is 62 GPa. A shear thickness vibration's k² is up to 2.9%, with the normal along the lattice's [110]. Its motion is along (x, y, z) = (0.00, 0.00, 1.00), with an e of 0.24 C/m² in size and a stiffness at zero field of 19.0 GPa. The static permittivity along that normal is 11.6.", "In a film that its substrate holds in the plane, the transverse coefficient e₃₁,f, which is the charge on its faces for a stretch in the plane, is up to 0.29 C/m² in size, with the film's normal along c. With that normal, e₃₁,f is −0.29 C/m² for a stretch along (x, y, z) = (0.71, 0.71, 0.00), against +0.29 for one across that. Of the −0.29, +0.46 comes from the electrons with the atoms held, and −0.75 from the atoms' shifts. The harvesting figure e₃₁,f²/ε is up to 0.9 GPa, with the normal along c, where the film's relative permittivity is 10.4.", "In size, the largest longitudinal d is 6.8 pC/N, along (x, y, z) = (0.58, 0.58, 0.58). The largest voltage coefficient g of a plate with electrodes on its faces, which is d over the free crystal's permittivity, both along its normal, is 66.8 mV m/N, along (x, y, z) = (0.57, 0.57, 0.59). The largest shear coefficient of any cut is 12.8 pC/N in size, with the field along a, and the shear in the plane normal to the field. The crystal isn't polar, so an equal pressure on all sides gives no polarisation.", "The remaining notes are on the crystal's structure and ground state.", "The crystal lies 6 meV per atom above another structure of this formula, one built by analogy with a form of AgIn₅S₈, in space group F-43m."]}, "run_times": {"this_property": ["r²SCAN+rVV10 finite-difference Γ-point phonons with their ground state (14 atoms, 100 k-points): 3.8 min on 16 vCPUs (AMD EPYC).", "r²SCAN DFPT permittivity and Born charges with their ground state (14 atoms, 100 k-points, 405-point k-mesh for the density and further k-points of its own for the field's response): 3.0 min on 16 vCPUs (AMD EPYC).", "r²SCAN+rVV10 single point with Berry-phase polarisation, 5 runs (14 atoms, 256 k-points): 1.9 to 2.8 min each on 16 vCPUs (AMD EPYC), summing to 12 min.", "Together these used 5.1 vCPU-hours."]}}